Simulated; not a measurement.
{"formula": "ZrCoSiH", "space_group": "P4/nmm", "property": "relaxed structure and formation energy", "method": {"name": "r²SCAN", "program": "dft", "known_error": "On compounds other than oxides and halides in our tests, it missed measured formation enthalpies by 0.06 eV per atom and volumes by 1.6% on average. Its competing phases and elements may have used any of our builds. Put on one zero, their energies agreed within 0.13 meV per atom in nine of ten, but about one magnetic run in fifty ended in another state."}, "notes": ["A learned potential took the relaxation's first steps, and DFT finished it. No distortion of lower symmetry was looked for, except any that an order of spins or orbitals brings, so the crystal may be unstable against one.", "The hull is built from a list of measured and predicted phases of these elements, in the same method. Most of those were relaxed by a learned potential and then loosely by DFT, which in a few left the potential's cell as it was.", "In our tests the cohesive energies of 22 transition metals missed by 0.4 eV per atom on average, and a compound carries its elements' errors in proportion.", "The states at the Fermi level are averaged over about 0.1 eV.", "The formation energy leaves out zero-point energy, which matters with so much hydrogen.", "Our list of phases has no other structure of this formula, so none was compared."], "structure": {"origin_choice": 2, "cell": {"a": 3.708, "c": 6.676}, "sites": [["Zr", "2c", 0.25, 0.25, 0.341], ["Co", "2a", 0.75, 0.25, 0], ["Si", "2c", 0.25, 0.25, 0.8116], ["H", "2b", 0.75, 0.25, 0.5]], "relaxed_in": "r²SCAN", "before_relaxation": {"source": "a calculated one from the Alexandria database", "space_group": "P4/nmm", "origin_choice": 2, "cell": {"a": 3.729, "c": 6.709}, "sites": [["Zr", "2c", 0.25, 0.25, 0.342], ["Co", "2a", 0.75, 0.25, 0], ["Si", "2c", 0.25, 0.25, 0.8093], ["H", "2b", 0.75, 0.25, 0.5]]}}, "values": {"formation_energy_eV_per_atom": -0.712, "energy_above_hull_meV_per_atom": 0, "cohesive_energy_eV_per_atom": 5.07, "band_gap_eV": 0.0, "states_at_fermi_level_per_eV_per_atom": 0.34, "unenhanced_sommerfeld_coefficient_mJ_per_K2_per_mol_of_atoms": 0.8, "density_g_per_cm3": 6.49, "volume_Å3_per_atom": 11.47, "magnetic_order": "none", "dimensions_of_bonding": 3, "is_polar": false, "nearest_neighbours_Å": {"Zr–H": 2.14, "Co–Si": 2.24}, "neighbours": {"Zr": "4 H at 2.14 Å, 5 Si (4 at 2.81 and 1 at 3.14 Å), 4 Co at 2.94 Å and 4 Zr at 3.37 Å", "Co": "4 Si at 2.24 Å, 4 Co at 2.62 Å and 4 Zr at 2.94 Å", "Si": "4 Co at 2.24 Å and 5 Zr (4 at 2.81 and 1 at 3.14 Å)", "H": "4 Zr at 2.14 Å [HZr₄ tetrahedron, angles 104 to 120°]"}, "shortest_distances_of_other_pairs_Å": {"Si–Si": 3.63}, "lowest_mixture_of_other_formulas": [{"formula": "ZrCo2Si2", "space_group": "I4/mmm", "share_of_atoms": 0.625, "formation_energy_eV_per_atom": -0.744, "structure_is_from": "the Materials Project"}, {"formula": "ZrH2", "space_group": "I4/mmm", "share_of_atoms": 0.375, "formation_energy_eV_per_atom": -0.633, "structure_is_from": "the Materials Project"}], "energy_above_that_mixture_meV_per_atom": -9}, "notes_on_the_results": {"notes": ["Through its 4 H, Zr shares edges with 4 Zr, and corners with 4 Zr (Zr–H–Zr 120°). That count leaves out Co and Si.", "The formation energy is relative to ω-Zr (lower in r²SCAN than its usual form), ferromagnetic fcc Co (lower in r²SCAN than its usual form), diamond Si and H₂ molecules.", "The relaxed crystal is itself among the listed phases, one from Alexandria.", "No lower state came from starting with parallel or opposed spins."]}, "run_times": {"relaxation_and_ground_state": ["The learned potential PET-OMat, first guess at the structure, which DFT may not use (8 atoms): 10 s on 4 vCPUs (AMD EPYC).", "r²SCAN single point, 10 runs: from 8 s (8 atoms, 100 k-points, spin-polarised) to 43 s (16 atoms, 256 k-points, spin-polarised, light settings) on 4 vCPUs (Intel Xeon), summing to 3.2 min.", "r²SCAN single point, 2 runs (16 atoms, spin-polarised, light settings): 19 s (243 k-points) and 32 s (256 k-points) on 16 vCPUs (Intel Xeon).", "r²SCAN relaxation (8 atoms, 392 k-points, 6 steps): 12 s on 4 vCPUs (Intel Xeon 6975P-C).", "r²SCAN single point with band energies (8 atoms, 486 k-points, bands at 234 k-points): 11 s on 4 vCPUs (AMD EPYC 9R45).", "Together these used 29 vCPU-minutes."]}}